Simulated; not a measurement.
{"pair": "Ti–Os", "atomic_numbers": [22, 76], "series": ["Short-range repulsion between Ti and another atom", "Short-range repulsion between Os and another atom"], "about": "The energy of two neutral atoms as they're pushed together, over that of the separate atoms in the same method. It sets how an ion scatters and slows in plasma etching, sputtering and implantation. Each value is that of the lowest electronic state found with the nuclei at rest. A real collision can be too fast to stay in that state, and can eject electrons, and in a solid the neighbours change the last few eV.", "method": "All-electron calculations in PySCF, spin-unrestricted, with scalar relativity (spin-free X2C), Gaussian nuclei, density fitting and no spin–orbit coupling. The basis is Dyall's uncontracted all-electron triple-zeta one, to which we added even-tempered diffuse functions, and d and f functions in its gaps. It has no counterpoise correction. Of the functionals, r²SCAN is the main one, and only ωB97M-V has a term for dispersion.", "search": "At each distance r²SCAN searched the spins and the numbers of filled σ, π, δ and φ orbitals, in the like double-zeta basis, with real orbitals and the symmetry C2v. It moved one electron at a time, tried the neighbouring distances' configurations and orbitals, and tried opposite spins on the two atoms. The other methods ranked up to twelve of its configurations within 2 eV of its lowest, in that basis. Its own lowest few and each of theirs were then run in the triple-zeta basis, where each method gives its lowest. They all start from r²SCAN's orbitals, so they can miss a state that it puts higher or lacks, as where Hartree–Fock would part the two spins further, or slide into another of the same symmetry. No solution's stability was tested, so one may be a saddle point, and too high. For each free atom, up to eight within 2 eV were run in every method. A d-block atom was also run from every high-spin filling of its s and d orbitals, and of their hybrids. Under about 100 eV, Hartree–Fock then made a like search of its own for the pair, and gives the lower of its two results. MP2 and CCSD(T) weren't run on that search's states.", "correlated_methods": "CCSD(T) is unrestricted MP2 in the triple-zeta basis, plus the difference between CCSD(T) and MP2 in the double-zeta one, without its highest empty orbitals. For the pair it's the lowest over the configurations that are lowest in r²SCAN, ωB97M-V or MP2. A run with an amplitude over 0.6 has broken down, and isn't counted, for the pair or for an atom. CCSD(T) also needs the same Hartree–Fock determinant in both bases. So under 100 eV it isn't given where a jump in the difference between their MP2 correlation energies suggests otherwise, as at about 0.2% of points. MP2 and CCSD(T) correlate the outer 42 of the 98 electrons, and are given only at distances where a gap still lies between those and the rest. In MP2 tests of four heavy pairs that freeze shallow shells, that raised the repulsion by up to 4% at 20 to 110 eV, and by up to 16% at a few eV.", "formulas": "ZBL, Kr–C and Molière aren't calculations of this pair. They're the general screened Coulomb formulas that simulators of sputtering and implantation use, with the last two on Firsov's screening length, as in SDTrimSP's manual (Mutzke et al., report IPP 2019-02).", "numerical_checks": "A sample of 89 pairs was searched again, about twice as widely. Atoms with open d shells are the hardest to search, and there is one such atom in 39 of those pairs, and two in 14. Of the sample's 1845 distances, the second search was over 0.05 eV lower at 5 (at worst by 0.08 eV, for Mg–La at 2.2 Å, or 4% of its energy of 2.11 eV), and the first at 4 (at worst by 0.12 eV, for Br–Zr at 2 Å, or 7.1% of its energy of -1.67 eV). At 24 test geometries of 12 pairs, a much finer grid, exact integrals on the same density, and dropping fewer nearly dependent functions each moved r²SCAN's repulsion by at most 0.004 eV, and at most 0.7%.", "lab_check": "This sort of pair hasn't been checked against measurements, which we have only for pairs of noble gases. Pairs of noble gases missed our check against 26 curves of 14 pairs, which were fitted to the scattering of fast beams between 1954 and 1974, and mostly come from one review (Leonas, Sov. Phys. Usp. 15, 266 (1973)). At the middles of those curves, from 0.4 to 78 eV, r²SCAN's closest approach is off by a mean 5.4% (the mark was 5%, the signed mean is +3.7% and the worst 13%), CCSD(T)'s by 5.4% and the ZBL formula's by 9.7%. In its changes between pairs, of a mean 0.61 Å, r²SCAN is off by 21% (the mark was a third), with the right sign in 219 of the 222 over 0.1 Å.", "doubts": ["CCSD(T) puts the free Ti atom's configuration that is lowest in r²SCAN 0.9 eV over another. So the two methods' curves end in unlike atoms, and r²SCAN's last few eV are less sure, as are the formulas' errors against them.", "All the methods lack spin–orbit coupling, which is strong in Os. In rough tests of six pairs with W, Pt, Pb or Bi (smeared r²SCAN without spin, in the double-zeta basis), it raised the repulsion by 8 to 48% at 2 to 5 eV, and moved it by up to 5% near 35 eV, and by at most 0.6% over 200 eV. So the last few eV are probably too low, and the free atom's spin needn't be the real one's.", "Some of these results are doubtful; see the notes after them."], "free_atoms_in_r²SCAN": {"Ti": {"spin": 4, "highest_filled_level_eV": -2.77, "spin_in_other_methods": {"PBE0": 2, "ωB97M-V": 2, "Hartree–Fock": 2, "MP2": 2, "CCSD(T)": 2}}, "Os": {"spin": 4, "highest_filled_level_eV": -5.02}}, "energies_eV": [{"distance_Å": 0.3, "r²SCAN": 9368.7, "LDA": 9349.0, "PBE0": 9364.0, "ωB97M-V": 9368.6, "Hartree–Fock": 9373.9, "ZBL": 10178.8, "Kr–C": 9444.6, "Molière": 10076.1}, {"distance_Å": 0.35, "r²SCAN": 6261.0, "LDA": 6243.6, "PBE0": 6257.2, "ωB97M-V": 6261.1, "Hartree–Fock": 6267.7, "ZBL": 6815.8, "Kr–C": 6298.8, "Molière": 7036.1}, {"distance_Å": 0.4, "r²SCAN": 4279.3, "LDA": 4264.8, "PBE0": 4276.6, "ωB97M-V": 4279.6, "Hartree–Fock": 4286.0, "MP2": 4277.0, "CCSD(T)": 4279.7, "ZBL": 4723.9, "Kr–C": 4338.5, "Molière": 5065.4}, {"distance_Å": 0.45, "r²SCAN": 2993.6, "LDA": 2981.5, "PBE0": 2992.0, "ωB97M-V": 2994.4, "Hartree–Fock": 3000.9, "MP2": 2989.8, "CCSD(T)": 2993.3, "ZBL": 3365.5, "Kr–C": 3067.2, "Molière": 3726.6}, {"distance_Å": 0.5, "r²SCAN": 2149.9, "LDA": 2139.6, "PBE0": 2148.6, "ωB97M-V": 2150.8, "Hartree–Fock": 2156.1, "MP2": 2146.1, "CCSD(T)": 2149.4, "ZBL": 2452.1, "Kr–C": 2215.8, "Molière": 2785.6}, {"distance_Å": 0.6, "r²SCAN": 1177.6, "LDA": 1169.5, "PBE0": 1176.9, "ωB97M-V": 1179.0, "Hartree–Fock": 1184.7, "MP2": 1174.2, "CCSD(T)": 1177.8, "ZBL": 1371.6, "Kr–C": 1217.9, "Molière": 1609.9}, {"distance_Å": 0.7, "r²SCAN": 664.2, "LDA": 657.0, "PBE0": 663.6, "ωB97M-V": 665.0, "Hartree–Fock": 672.0, "MP2": 660.0, "CCSD(T)": 664.0, "ZBL": 808.6, "Kr–C": 705.9, "Molière": 959.9}, {"distance_Å": 0.8, "r²SCAN": 376.0, "LDA": 370.3, "PBE0": 375.7, "ωB97M-V": 376.9, "Hartree–Fock": 383.2, "MP2": 372.2, "CCSD(T)": 376.0, "ZBL": 495.7, "Kr–C": 425.2, "Molière": 584.9}, {"distance_Å": 0.9, "r²SCAN": 216.7, "LDA": 211.8, "PBE0": 216.5, "ωB97M-V": 217.5, "Hartree–Fock": 223.7, "MP2": 213.3, "CCSD(T)": 216.9, "ZBL": 313.3, "Kr–C": 263.5, "Molière": 362.1}, {"distance_Å": 1.0, "r²SCAN": 126.3, "LDA": 122.0, "PBE0": 126.3, "ωB97M-V": 127.3, "Hartree–Fock": 133.6, "MP2": 123.2, "CCSD(T)": 126.8, "ZBL": 203.1, "Kr–C": 166.8, "Molière": 227.1}, {"distance_Å": 1.1, "r²SCAN": 73.04, "LDA": 69.03, "PBE0": 73.06, "ωB97M-V": 74.06, "Hartree–Fock": 80.63, "MP2": 69.85, "CCSD(T)": 73.61, "ZBL": 134.6, "Kr–C": 107.3, "Molière": 143.8}, {"distance_Å": 1.2, "r²SCAN": 40.59, "LDA": 36.75, "PBE0": 40.71, "ωB97M-V": 41.73, "Hartree–Fock": 48.51, "MP2": 37.17, "CCSD(T)": 41.16, "ZBL": 90.97, "Kr–C": 69.83, "Molière": 91.84}, {"distance_Å": 1.3, "r²SCAN": 20.71, "LDA": 17.01, "PBE0": 20.95, "ωB97M-V": 22.01, "Hartree–Fock": 28.85, "MP2": 16.91, "CCSD(T)": 21.22, "ZBL": 62.58, "Kr–C": 45.9, "Molière": 59.06}, {"distance_Å": 1.4, "r²SCAN": 8.74, "LDA": 5.156, "PBE0": 9.114, "ωB97M-V": 10.21, "Hartree–Fock": 17.13, "MP2": 4.505, "CCSD(T)": 9.165, "ZBL": 43.76, "Kr–C": 30.39, "Molière": 38.21}, {"distance_Å": 1.5, "r²SCAN": 1.754, "LDA": -1.726, "PBE0": 2.259, "ωB97M-V": 3.411, "Hartree–Fock": 10.49, "MP2": -2.883, "CCSD(T)": 2.116, "ZBL": 31.06, "Kr–C": 20.25, "Molière": 24.85}, {"distance_Å": 1.6, "r²SCAN": -2.13, "LDA": -5.526, "PBE0": -1.509, "ωB97M-V": -0.3, "Hartree–Fock": 6.98, "MP2": -7.051, "CCSD(T)": -1.817, "ZBL": 22.35, "Kr–C": 13.57, "Molière": 16.23}, {"distance_Å": 1.8, "r²SCAN": -4.936, "LDA": -8.223, "PBE0": -4.143, "ωB97M-V": -2.824, "Hartree–Fock": 3.359, "MP2": -9.978, "CCSD(T)": -4.721, "ZBL": 11.98, "Kr–C": 6.163, "Molière": 7.002}], "closest_approach": {"about": "The turning point of a head-on collision with that energy in the centre-of-mass frame, by interpolating each method's energies.", "values": [{"energy_eV": 1, "distance_Å": {"r²SCAN": 1.515, "LDA": 1.453, "PBE0": 1.527, "ωB97M-V": 1.555, "MP2": 1.441, "CCSD(T)": 1.523, "ZBL": 2.722, "Kr–C": 2.273, "Molière": 2.274}, "formulas'_errors_in_%_of_r²SCAN's_distance": {"ZBL": 79.6, "Kr–C": 50.0, "Molière": 50.1}, "of_the_methods_but_Hartree–Fock": {"spread_in_%_of_r²SCAN's_distance": 7.6, "against_ZBL": "all stop the atoms closer together"}}, {"energy_eV": 3, "distance_Å": {"r²SCAN": 1.477, "LDA": 1.426, "PBE0": 1.486, "ωB97M-V": 1.508, "MP2": 1.417, "CCSD(T)": 1.484, "ZBL": 2.293, "Kr–C": 1.986, "Molière": 2.005}, "formulas'_errors_in_%_of_r²SCAN's_distance": {"ZBL": 55.2, "Kr–C": 34.4, "Molière": 35.7}, "of_the_methods_but_Hartree–Fock": {"spread_in_%_of_r²SCAN's_distance": 6.2, "against_ZBL": "all stop the atoms closer together"}}, {"energy_eV": 10, "distance_Å": {"r²SCAN": 1.387, "LDA": 1.353, "PBE0": 1.39, "ωB97M-V": 1.402, "Hartree–Fock": 1.511, "MP2": 1.349, "CCSD(T)": 1.391, "ZBL": 1.861, "Kr–C": 1.677, "Molière": 1.715}, "formulas'_errors_in_%_of_r²SCAN's_distance": {"ZBL": 34.2, "Kr–C": 20.9, "Molière": 23.7}, "of_the_methods_but_Hartree–Fock": {"spread_in_%_of_r²SCAN's_distance": 3.8, "against_ZBL": "all stop the atoms closer together"}}, {"energy_eV": 30, "distance_Å": {"r²SCAN": 1.247, "LDA": 1.229, "PBE0": 1.248, "ωB97M-V": 1.253, "Hartree–Fock": 1.292, "MP2": 1.23, "CCSD(T)": 1.25, "ZBL": 1.51, "Kr–C": 1.403, "Molière": 1.456}, "formulas'_errors_in_%_of_r²SCAN's_distance": {"ZBL": 21.1, "Kr–C": 12.5, "Molière": 16.8}, "of_the_methods_but_Hartree–Fock": {"spread_in_%_of_r²SCAN's_distance": 2.0, "against_ZBL": "all stop the atoms closer together"}}, {"energy_eV": 100, "distance_Å": {"r²SCAN": 1.043, "LDA": 1.036, "PBE0": 1.043, "ωB97M-V": 1.045, "Hartree–Fock": 1.057, "MP2": 1.037, "CCSD(T)": 1.044, "ZBL": 1.175, "Kr–C": 1.116, "Molière": 1.181}, "formulas'_errors_in_%_of_r²SCAN's_distance": {"ZBL": 12.7, "Kr–C": 7.0, "Molière": 13.2}, "of_the_methods_but_Hartree–Fock": {"spread_in_%_of_r²SCAN's_distance": 0.9, "against_ZBL": "all stop the atoms closer together"}}, {"energy_eV": 300, "distance_Å": {"r²SCAN": 0.841, "LDA": 0.837, "PBE0": 0.841, "ωB97M-V": 0.841, "Hartree–Fock": 0.845, "MP2": 0.838, "CCSD(T)": 0.841, "ZBL": 0.91, "Kr–C": 0.872, "Molière": 0.94}, "formulas'_errors_in_%_of_r²SCAN's_distance": {"ZBL": 8.2, "Kr–C": 3.8, "Molière": 11.8}, "of_the_methods_but_Hartree–Fock": {"spread_in_%_of_r²SCAN's_distance": 0.4, "against_ZBL": "all stop the atoms closer together"}}, {"energy_eV": 1000, "distance_Å": {"r²SCAN": 0.628, "LDA": 0.627, "PBE0": 0.628, "ωB97M-V": 0.628, "Hartree–Fock": 0.63, "MP2": 0.628, "CCSD(T)": 0.628, "ZBL": 0.659, "Kr–C": 0.635, "Molière": 0.692}, "formulas'_errors_in_%_of_r²SCAN's_distance": {"ZBL": 4.9, "Kr–C": 1.1, "Molière": 10.1}, "of_the_methods_but_Hartree–Fock": {"spread_in_%_of_r²SCAN's_distance": 0.3, "against_ZBL": "all stop the atoms closer together"}}, {"energy_eV": 3000, "distance_Å": {"r²SCAN": 0.4497, "LDA": 0.4491, "PBE0": 0.4496, "ωB97M-V": 0.4497, "Hartree–Fock": 0.45, "MP2": 0.4495, "CCSD(T)": 0.4497, "ZBL": 0.4678, "Kr–C": 0.4533, "Molière": 0.487}, "formulas'_errors_in_%_of_r²SCAN's_distance": {"ZBL": 4.0, "Kr–C": 0.8, "Molière": 8.3}, "of_the_methods_but_Hartree–Fock": {"spread_in_%_of_r²SCAN's_distance": 0.1, "against_ZBL": "all stop the atoms closer together"}}]}, "momentum_transfer_cross_section": {"about": "The classical scattering integral of 1 − cos θ over the impact area, at that energy in the centre-of-mass frame, by our own quadrature. A calculated curve counts only where it's positive, so the pair's attraction is left out. The nuclear stopping is the energy that the moving atom loses to one at rest, integrated over the impact area, and so is that area times half its loss in a head-on collision. It's for the elements' mean masses, and leaves out electronic stopping.", "values": [{"energy_eV": 100, "area_Å²": {"r²SCAN": 3.88, "LDA": 3.82, "PBE0": 3.88, "ωB97M-V": 3.89, "MP2": 3.84, "CCSD(T)": 3.89, "ZBL": 5.04, "Kr–C": 4.5, "Molière": 4.97}, "formulas'_errors_in_%_of_r²SCAN's_area": {"ZBL": 29.9, "Kr–C": 16.0, "Molière": 28.0}, "nuclear_stopping": {"Ti on Os": {"energy_in_the_laboratory_eV": 125, "eV_Å²": {"r²SCAN": 156.0, "ZBL": 203.0}}, "Os on Ti": {"energy_in_the_laboratory_eV": 497, "eV_Å²": {"r²SCAN": 620.0, "ZBL": 806.0}}}}, {"energy_eV": 300, "area_Å²": {"r²SCAN": 2.6, "LDA": 2.58, "PBE0": 2.6, "ωB97M-V": 2.6, "MP2": 2.59, "CCSD(T)": 2.6, "ZBL": 3.09, "Kr–C": 2.83, "Molière": 3.24}, "formulas'_errors_in_%_of_r²SCAN's_area": {"ZBL": 19.0, "Kr–C": 9.1, "Molière": 24.9}, "nuclear_stopping": {"Ti on Os": {"energy_in_the_laboratory_eV": 375, "eV_Å²": {"r²SCAN": 313.0, "ZBL": 373.0}}, "Os on Ti": {"energy_in_the_laboratory_eV": 1492, "eV_Å²": {"r²SCAN": 1240.0, "ZBL": 1480.0}}}}, {"energy_eV": 1000, "area_Å²": {"r²SCAN": 1.51, "LDA": 1.5, "PBE0": 1.51, "ωB97M-V": 1.51, "MP2": 1.51, "CCSD(T)": 1.51, "ZBL": 1.68, "Kr–C": 1.56, "Molière": 1.84}, "formulas'_errors_in_%_of_r²SCAN's_area": {"ZBL": 11.3, "Kr–C": 3.2, "Molière": 22.1}, "nuclear_stopping": {"Ti on Os": {"energy_in_the_laboratory_eV": 1252, "eV_Å²": {"r²SCAN": 607.0, "ZBL": 676.0}}, "Os on Ti": {"energy_in_the_laboratory_eV": 4974, "eV_Å²": {"r²SCAN": 2410.0, "ZBL": 2680.0}}}}, {"energy_eV": 3000, "area_Å²": {"r²SCAN": 0.815, "LDA": 0.813, "PBE0": 0.814, "ωB97M-V": 0.815, "MP2": 0.814, "CCSD(T)": 0.815, "ZBL": 0.883, "Kr–C": 0.827, "Molière": 0.973}, "formulas'_errors_in_%_of_r²SCAN's_area": {"ZBL": 8.4, "Kr–C": 1.5, "Molière": 19.5}, "nuclear_stopping": {"Ti on Os": {"energy_in_the_laboratory_eV": 3755, "eV_Å²": {"r²SCAN": 983.0, "ZBL": 1070.0}}, "Os on Ti": {"energy_in_the_laboratory_eV": 14922, "eV_Å²": {"r²SCAN": 3910.0, "ZBL": 4230.0}}}}]}, "electronic_states": {"about": "In r²SCAN. The screening is the energy as a share of the bare nuclei's repulsion. The spin is the excess of electrons with one spin over those with the other, or 2S. Where S² is well over S(S + 1), the determinant mixes several spin states, and its spin needn't be the true ground state's. Other methods' spins are given where their lowest configuration's differs. A dipole is positive if the second atom's end is. The next configuration's energy is over the lowest's, and is given only where one that was run lies within 1 eV. It has to differ in its numbers of σ, π, δ or φ electrons, or of doubly filled orbitals.", "values": [{"distance_Å": 0.3, "screening": 0.117, "electrons": "35 σ, 42 π, 17 δ, 4 φ", "spin": 4, "S²": 6.02, "highest_filled_level_eV": -4.16, "dipole_D": -0.24, "spin_in_other_methods": {"LDA": 2, "PBE0": 2, "ωB97M-V": 2, "Hartree–Fock": 2}, "next_configuration_eV": 0.13, "starts_tried": 22}, {"distance_Å": 0.35, "screening": 0.091, "electrons": "35 σ, 41 π, 18 δ, 4 φ", "spin": 4, "S²": 6.01, "highest_filled_level_eV": -4.19, "dipole_D": 0.88, "spin_in_other_methods": {"LDA": 2, "PBE0": 2, "ωB97M-V": 2, "Hartree–Fock": 2}, "next_configuration_eV": 0.06, "starts_tried": 21}, {"distance_Å": 0.4, "screening": 0.0711, "electrons": "36 σ, 40 π, 18 δ, 4 φ", "spin": 2, "S²": 2.01, "highest_filled_level_eV": -5.15, "dipole_D": 0.65, "next_configuration_eV": 0.83, "starts_tried": 21}, {"distance_Å": 0.45, "screening": 0.056, "electrons": "36 σ, 40 π, 18 δ, 4 φ", "spin": 2, "S²": 2.02, "highest_filled_level_eV": -2.58, "dipole_D": -2.41, "next_configuration_eV": 0.58, "starts_tried": 18}, {"distance_Å": 0.5, "screening": 0.0446, "electrons": "36 σ, 42 π, 16 δ, 4 φ", "spin": 2, "S²": 2.01, "highest_filled_level_eV": -2.91, "dipole_D": -0.86, "next_configuration_eV": 0.04, "starts_tried": 21}, {"distance_Å": 0.6, "screening": 0.0293, "electrons": "36 σ, 42 π, 16 δ, 4 φ", "spin": 2, "S²": 2.01, "highest_filled_level_eV": -2.86, "dipole_D": -0.5, "next_configuration_eV": 0.72, "starts_tried": 17}, {"distance_Å": 0.7, "screening": 0.0193, "electrons": "38 σ, 40 π, 16 δ, 4 φ", "spin": 0, "S²": 0.0, "highest_filled_level_eV": -3.16, "dipole_D": -2.95, "next_configuration_eV": 0.56, "starts_tried": 9}, {"distance_Å": 0.8, "screening": 0.0125, "electrons": "38 σ, 40 π, 16 δ, 4 φ", "spin": 0, "S²": 0.0, "highest_filled_level_eV": -3.71, "dipole_D": -2.74, "starts_tried": 9}, {"distance_Å": 0.9, "screening": 0.0081, "electrons": "38 σ, 40 π, 16 δ, 4 φ", "spin": 0, "S²": 0.0, "highest_filled_level_eV": -3.76, "dipole_D": -3.02, "starts_tried": 8}, {"distance_Å": 1.0, "screening": 0.00525, "electrons": "38 σ, 40 π, 16 δ, 4 φ", "spin": 0, "S²": 0.0, "highest_filled_level_eV": -3.67, "dipole_D": -3.53, "starts_tried": 8}, {"distance_Å": 1.1, "screening": 0.00334, "electrons": "38 σ, 40 π, 16 δ, 4 φ", "spin": 0, "S²": 0.0, "highest_filled_level_eV": -3.6, "dipole_D": -3.93, "starts_tried": 8}, {"distance_Å": 1.2, "screening": 0.00202, "electrons": "38 σ, 40 π, 16 δ, 4 φ", "spin": 0, "S²": 0.0, "highest_filled_level_eV": -3.59, "dipole_D": -4.05, "starts_tried": 12}, {"distance_Å": 1.3, "screening": 0.00112, "electrons": "38 σ, 40 π, 16 δ, 4 φ", "spin": 0, "S²": 0.0, "highest_filled_level_eV": -3.67, "dipole_D": -3.97, "starts_tried": 13}, {"distance_Å": 1.4, "screening": 0.000508, "electrons": "38 σ, 40 π, 16 δ, 4 φ", "spin": 0, "S²": 0.0, "highest_filled_level_eV": -3.83, "dipole_D": -3.82, "starts_tried": 21}, {"distance_Å": 1.5, "screening": 0.000109, "electrons": "38 σ, 40 π, 16 δ, 4 φ", "spin": 0, "S²": 0.0, "highest_filled_level_eV": -4.05, "dipole_D": -3.7, "starts_tried": 24}, {"distance_Å": 1.6, "screening": -0.000142, "electrons": "38 σ, 40 π, 16 δ, 4 φ", "spin": 0, "S²": 0.0, "highest_filled_level_eV": -4.32, "dipole_D": -3.66, "starts_tried": 25}, {"distance_Å": 1.8, "screening": -0.000369, "electrons": "38 σ, 40 π, 16 δ, 4 φ", "spin": 0, "S²": 0.0, "highest_filled_level_eV": -4.31, "dipole_D": -3.82, "starts_tried": 25}]}, "convergence_with_the_basis": [{"distance_Å": 0.45, "r²SCAN_eV": {"double_zeta": 3026.8, "triple_zeta": 2993.6, "quadruple_zeta": 2990.5}, "triple_over_quadruple_in_%": 0.1}, {"distance_Å": 0.8, "r²SCAN_eV": {"double_zeta": 385.2, "triple_zeta": 376.0, "quadruple_zeta": 374.3}, "triple_over_quadruple_in_%": 0.5}, {"distance_Å": 1.2, "r²SCAN_eV": {"double_zeta": 41.65, "triple_zeta": 40.59, "quadruple_zeta": 40.17}, "triple_over_quadruple_in_%": 1.0}, {"distance_Å": 1.5, "r²SCAN_eV": {"double_zeta": 1.915, "triple_zeta": 1.754, "quadruple_zeta": 1.71}, "triple_over_quadruple_in_%": 2.6}], "against_VASP": {"about": "How close VASP's PAW files can come. These are other runs than those above: r²SCAN without spin and with Fermi smearing of 0.3 eV, for the pair and its atoms, so that both codes treat spin and occupations alike. The values are free energies. VASP had its PBE-made files, a cubic box of 11 Å and the stated cutoff. Its error is against PySCF with all electrons, and includes those of its frozen cores, its overlapping spheres, its cutoff and its box, and that of PySCF's basis. The box's reached 3.5% in tests with Cs, at 3 eV. VASP's error is given as a percentage only where the all-electron repulsion is over 3 eV. A null is a run that didn't converge or finish, as VASP's may not where its spheres overlap far.", "values": [{"distance_Å": 1.0, "all_electrons_eV": 123.6, "VASP_eV": {"Ti and Os at 400 eV": 50.36, "Ti_pv and Os_pv at 400 eV": 162.5, "Ti_sv_GW and Os_sv_GW at 900 eV": 146.0}, "error_in_%": {"Ti and Os at 400 eV": -59.2, "Ti_pv and Os_pv at 400 eV": 31.5, "Ti_sv_GW and Os_sv_GW at 900 eV": 18.1}}, {"distance_Å": 1.1, "all_electrons_eV": 70.27, "VASP_eV": {"Ti and Os at 400 eV": 30.49, "Ti_pv and Os_pv at 400 eV": 98.33, "Ti_sv_GW and Os_sv_GW at 900 eV": 83.97}, "error_in_%": {"Ti and Os at 400 eV": -56.6, "Ti_pv and Os_pv at 400 eV": 39.9, "Ti_sv_GW and Os_sv_GW at 900 eV": 19.5}}, {"distance_Å": 1.2, "all_electrons_eV": 37.81, "VASP_eV": {"Ti and Os at 400 eV": 17.21, "Ti_pv and Os_pv at 400 eV": 56.34, "Ti_sv_GW and Os_sv_GW at 900 eV": 44.72}, "error_in_%": {"Ti and Os at 400 eV": -54.5, "Ti_pv and Os_pv at 400 eV": 49.0, "Ti_sv_GW and Os_sv_GW at 900 eV": 18.3}}, {"distance_Å": 1.3, "all_electrons_eV": 17.93, "VASP_eV": {"Ti and Os at 400 eV": 7.95, "Ti_pv and Os_pv at 400 eV": 29.56, "Ti_sv_GW and Os_sv_GW at 900 eV": 20.84}, "error_in_%": {"Ti and Os at 400 eV": -55.7, "Ti_pv and Os_pv at 400 eV": 64.8, "Ti_sv_GW and Os_sv_GW at 900 eV": 16.2}}, {"distance_Å": 1.4, "all_electrons_eV": 5.973, "VASP_eV": {"Ti and Os at 400 eV": 1.272, "Ti_pv and Os_pv at 400 eV": 12.88, "Ti_sv_GW and Os_sv_GW at 900 eV": 7.049}, "error_in_%": {"Ti and Os at 400 eV": -78.7, "Ti_pv and Os_pv at 400 eV": 115.6, "Ti_sv_GW and Os_sv_GW at 900 eV": 18.0}}, {"distance_Å": 1.5, "all_electrons_eV": -0.998, "VASP_eV": {"Ti and Os at 400 eV": -3.198, "Ti_pv and Os_pv at 400 eV": 2.946, "Ti_sv_GW and Os_sv_GW at 900 eV": -0.568}}, {"distance_Å": 1.6, "all_electrons_eV": -4.87, "VASP_eV": {"Ti and Os at 400 eV": -5.927, "Ti_pv and Os_pv at 400 eV": -2.643, "Ti_sv_GW and Os_sv_GW at 900 eV": -4.649}}, {"distance_Å": 1.8, "all_electrons_eV": -7.705, "VASP_eV": {"Ti and Os at 400 eV": -8.064, "Ti_pv and Os_pv at 400 eV": -6.982, "Ti_sv_GW and Os_sv_GW at 900 eV": -7.638}}, {"distance_Å": 2.0, "all_electrons_eV": -7.668, "VASP_eV": {"Ti and Os at 400 eV": -7.871, "Ti_pv and Os_pv at 400 eV": -7.426, "Ti_sv_GW and Os_sv_GW at 900 eV": -7.651}}, {"distance_Å": 2.2, "all_electrons_eV": -6.676, "VASP_eV": {"Ti and Os at 400 eV": -6.779, "Ti_pv and Os_pv at 400 eV": -6.585, "Ti_sv_GW and Os_sv_GW at 900 eV": -6.668}}]}, "notes_on_the_results": {"doubts": ["At 1.3, 1.4, 1.5, 1.6, 1.8 Å MP2 is over 1.5 eV and over 10% from CCSD(T), so its second order isn't enough there."]}, "run_times": ["a free atom's levels in PySCF, in r²SCAN and then Hartree–Fock, to choose its frozen core, 2 runs (1 atoms): 5 to 20 s each on 16 vCPUs (AMD EPYC).", "all-electron runs of a free atom in PySCF: a search of its configurations in r²SCAN, and then LDA, PBE0, ωB97M-V, Hartree–Fock, MP2 and CCSD(T), 2 runs (1 atoms): 135 to 469 s each on 16 vCPUs (AMD EPYC, Intel Xeon).", "all-electron runs of the pair at each distance in PySCF: a search of its configurations in r²SCAN, and then LDA, PBE0, ωB97M-V, Hartree–Fock, MP2 and CCSD(T) (2 atoms): 12,743 s on 32 vCPUs (AMD EPYC).", "a search of the pair's configurations, in all-electron Hartree–Fock in PySCF (2 atoms): 4,107 s on 16 vCPUs (Intel Xeon).", "all-electron runs of a free atom in PySCF, from each high-spin filling of its s and d orbitals: r²SCAN, LDA, PBE0, ωB97M-V, Hartree–Fock, MP2 and CCSD(T), 2 runs (1 atoms): 83 to 828 s each on 16 vCPUs (AMD EPYC, Intel Xeon).", "all-electron r²SCAN single points without spin in PySCF, of the pair and its atoms (2 atoms): 268 s on 16 vCPUs (AMD EPYC)."]}